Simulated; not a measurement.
{"formula": "Mg10Si3O14(OH)4", "space_group": "Pnnm", "property": "the elastic constants, and the bulk, shear and Young's moduli, in a hybrid", "method": {"name": "small strains in a hybrid, starting from the crystal as relaxed in PBE0", "program": "dft", "run_in": "PBE0", "as_run": ["The DFT code strained the relaxed crystal in PBE0. Its stresses are corrected for a coarse k-mesh by runs of r²SCAN."], "in_general": "The crystal is strained slightly along each independent direction, in the hybrid that relaxed it and its own magnetic order. Each cell's atoms are relaxed on a coarse k-mesh, and r²SCAN's change of stress on a fine one corrects for that, except in a magnetic or correlated insulator, or where a strain nearly closes r²SCAN's gap. The moduli are Hill's means at 0 K. The DFT code relaxes the crystal and each strained cell's atoms, and gives the stresses. Our own scripts combine them and fit the constants."}, "notes": ["The DFT code strained the relaxed crystal in PBE0. Its stresses are corrected for a coarse k-mesh by runs of r²SCAN."], "structure": {"cell": {"a": 5.099, "b": 13.975, "c": 8.72}, "sites": [["Mg", "4e", 0, 0, 0.3415], ["Mg", "4f", 0, 0.5, 0.3217], ["Mg", "4g", 0.3313, 0.174, 0], ["Mg", "8h", 0.1575, 0.8234, 0.1761], ["H", "8h", 0.0794, 0.1915, 0.3977], ["Si", "2a", 0, 0, 0], ["Si", "4g", 0.0147, 0.3765, 0], ["O", "4g", 0.008, 0.2588, 0], ["O", "4g", 0.2924, 0.586, 0], ["O", "4g", 0.3032, 0.9213, 0], ["O", "8h", 0.0189, 0.2473, 0.3416], ["O", "8h", 0.1444, 0.0731, 0.1448], ["O", "8h", 0.1681, 0.4137, 0.1563]], "relaxed_in": "PBE0", "starting_structure": "a published one from the Crystallography Open Database, whose coordinates are uncertain"}, "values": {"bulk_modulus_in_GPa": 151, "shear_modulus_in_GPa": 97, "Young's_modulus_in_GPa": 240}, "notes_on_the_results": {"notes": ["Elastic constants in GPa (atoms relaxed under strains of about 1%, x along a and y in the plane of a and b): C₁₁ = 278, C₁₂ = 68.7, C₁₃ = 96.3, C₂₂ = 309, C₂₃ = 76.3, C₃₃ = 288, C₄₄ = 89.7, C₅₅ = 97.3, C₆₆ = 89.3.", "A polycrystal, by Hill's mean: bulk modulus 151 GPa, shear modulus 97.0 GPa, Young's modulus 240 GPa, Poisson's ratio 0.24.", "Held at PBE0's lattice and not its own, and with its atoms relaxed, r²SCAN gives a bulk modulus of 152 GPa and a shear modulus of 99.5 GPa."]}, "run_times": {"this_calculation": ["r²SCAN relaxation in a fixed cell for the elastic constants, 7 runs (70 atoms, 36 k-points): from 28 s (4 steps) to 60 s (5 steps) on 16 vCPUs, summing to 5.1 min.", "PBE0 relaxation in a fixed cell for the elastic constants, 6 runs (70 atoms, 4 k-points): from 26 s (3 steps) to 58 s (4 steps) on 16 vCPUs, summing to 3.7 min.", "r²SCAN single point for the elastic constants, 6 runs (70 atoms, 4 k-points): 13 s each on 4 vCPUs (AMD EPYC), summing to 78 s.", "r²SCAN single point for the elastic constants, 6 runs (70 atoms, 36 k-points): 12 to 26 s each on 16 vCPUs (AMD EPYC), summing to 93 s.", "Together these used 2.8 vCPU-hours."]}}